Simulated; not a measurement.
{"formula": "Hf(P2S6)2", "space_group": "I4_1/a", "property": "relaxed structure and formation energy", "method": {"name": "r²SCAN", "program": "dft", "known_error": "On compounds other than oxides and halides in our tests, it missed measured formation enthalpies by 0.06 eV per atom and volumes by 1.6% on average. Its competing phases and elements may have used one too. Put on one zero, their energies agreed within 0.13 meV per atom in nine of ten, but about one magnetic run in fifty ended in another state."}, "notes": ["A learned potential took the relaxation's first steps, and DFT finished it. No distortion of lower symmetry was looked for, except any that an order of spins or orbitals brings, so the crystal may be unstable against one.", "The values with spin–orbit coupling rest on a further run, with no atom moved. All the others leave it out.", "The hull is built from a list of measured and predicted phases of these elements, in the same method. Most of those were relaxed by a learned potential and then loosely by DFT, which in a few left the potential's cell as it was.", "In our tests the cohesive energies of 22 transition metals missed by 0.4 eV per atom on average, and a compound carries its elements' errors in proportion.", "A label such as S1 counts that element's sites, in the structure's order.", "The formation energy is relative to hcp Hf, black P (measured enthalpies usually start from red P or else from white P, which lies higher) and orthorhombic S₈.", "Our list of phases has no other structure of this formula, so none was compared.", "The gap in r²SCAN is typically 20 to 30% too narrow, by our tests."], "structure": {"origin_choice": 2, "cell": {"a": 12.894, "c": 9.678}, "sites": [["Hf", "4a", 0, 0.25, 0.125], ["P", "16f", 0.0063, 0.0696, 0.3786], ["S", "16f", 0.0717, 0.4232, 0.5732], ["S", "16f", 0.0724, 0.3638, 0.9037], ["S", "16f", 0.0881, 0.424, 0.2138]], "relaxed_in": "r²SCAN", "before_relaxation": {"source": "a guess, made by putting other elements into another crystal's structure, and relaxing or resizing it with learned potentials", "space_group": "I4_1/a", "origin_choice": 2, "cell": {"a": 12.935, "c": 9.674}, "sites": [["Hf", "4a", 0, 0.25, 0.125], ["P", "16f", 0.006, 0.0696, 0.3787], ["S", "16f", 0.0689, 0.422, 0.5748], ["S", "16f", 0.0731, 0.3636, 0.9048], ["S", "16f", 0.0871, 0.4236, 0.2132]]}}, "values": {"formation_energy_eV_per_atom": -0.51, "energy_above_hull_meV_per_atom": 7, "cohesive_energy_eV_per_atom": 3.77, "band_gap_eV": 2.16, "gap_is_direct": false, "least_direct_gap_eV": 2.19, "density_g_per_cm3": 2.84, "volume_Å3_per_atom": 23.66, "magnetic_order": "none", "formation_energy_with_spin_orbit_eV_per_atom": -0.509, "band_gap_with_spin_orbit_eV": 2.16, "least_direct_gap_with_spin_orbit_eV": 2.18, "dimensions_of_bonding": 3, "is_polar": false, "nearest_neighbours_Å": {"P–S": 1.99, "Hf–S": 2.66}, "neighbours": {"Hf": "8 S (4 at 2.66 and 4 at 2.76 Å) [HfS₈ triangular dodecahedron]", "P": "4 S at 1.99 to 2.14 Å", "S1": "2 P at 2.12 and 2.14 Å (88° apart)", "S2": "1 P at 1.99 Å and 1 Hf at 2.76 Å (P–S–Hf 89°)", "S3": "1 P at 2.01 Å and 1 Hf at 2.66 Å (P–S–Hf 92°)"}, "lowest_mixture_of_other_formulas": [{"formula": "HfP2S7", "space_group": "Fddd", "share_of_atoms": 0.588, "formation_energy_eV_per_atom": -0.725, "structure_is_by_analogy": true}, {"formula": "P4S10", "space_group": "P-1", "share_of_atoms": 0.412, "formation_energy_eV_per_atom": -0.221, "structure_is_from": "the Materials Project"}], "energy_above_that_mixture_meV_per_atom": 7}, "notes_on_the_results": {"notes": ["Through its 8 S, Hf shares edges with 4 P. Through its 4 S, P shares edges with 1 Hf and 1 P.", "The relaxed crystal is itself among the listed phases, one built by analogy with a form of NpP₄S₁₂.", "No moments survive from a start with parallel spins.", "The band gap is indirect, from the zone-boundary point k = (0.5, 0.5, 0) to Γ. The least direct gap lies at a point near k = (0.33, 0.17, 0). Here k is in the reciprocal axes of the conventional cell."]}, "run_times": {"relaxation_and_ground_state": ["The learned potential PET-MAD, first guess at the structure, which DFT may not use (34 atoms): 13 s on 4 vCPUs (Intel Xeon).", "r²SCAN single point, 2 runs (34 atoms): 10 s (45 k-points) and 14 s (3×3×3 k-mesh, spin-polarised) on 16 vCPUs (AMD EPYC).", "r²SCAN single point (34 atoms, 2×2×2 k-mesh): 16 s on 4 vCPUs (AMD EPYC).", "r²SCAN relaxation (34 atoms, 3×3×3 k-mesh, 8 steps): 25 s on 16 vCPUs (AMD EPYC).", "r²SCAN single point with band energies, 3 runs (34 atoms, 3×3×3 k-mesh): from 13 s (bands at 10 k-points) to 34 s (bands at 28 k-points) on 16 vCPUs (AMD EPYC), summing to 68 s.", "r²SCAN+SOC single point with band energies (34 atoms, 2×2×2 k-mesh, bands at 8 k-points): 27 s on 16 vCPUs (AMD EPYC).", "Together these used 40 vCPU-minutes."]}}